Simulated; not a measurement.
{"material": "amorphous SiO₂/largely crystalline HfO₂ with an oxide layer of 75% B and 25% Ti", "family": "dipole layers between amorphous silica and largely crystalline hafnia", "design": {"dopant": "B", "codopant": "Ti", "share": 25}, "added_cations_1e14_per_cm2": {"B": 5.44, "Ti": 1.81}, "method": "Learned potentials made this structure. NEP89 quenched the two films, and PET-MAD relaxed them, and then, with every mass set to 25 u, melted the middle of the stack at 5000 K, held it at 3200 K for 4.5 ps, cooled it to 1400 K in 9 ps and then to 100 K, and relaxed it. r²SCAN at 500 eV (PAW, Γ point, dipole correction) then relaxed it for up to 12 steps, towards 0.12 eV/Å. Atoms tagged 0 stayed where the potentials put them, and those tagged 2 moved as one body. The undoped stacks' and crystalline oxides' values were calculated beforehand in the DFT code, with the same PAW files. A threshold shift is the vacuum step of a blank, which is the same stack with a layer of HfO₂, less this stack's.", "check_against_measurements": "This method missed its check: for six elements, differences between mean shifts were 0.32 V off, where 0.25 was allowed and predicting no change gives 0.44. That supports a large change's direction, and not its size. The other quantities are unchecked. No measured shift was compared for B. Measured with Ti alone, in other stacks: about +0.25 V for 1 nm of its oxide (Maeng et al., Applied Physics Letters 96, 082905, 2010).", "limits": "There is no silicon channel, gate metal or fixed charge, and the layer was put at the interface by hand. The potentials have no explicit long-range electrostatics. PET-MAD's energies favour large dipoles more than r²SCAN's do, so it probably exaggerates differences between layers. The slab's free faces can set its gap. The melt's height is fixed by an assumed volume for each oxide, which the added thickness mostly repeats.", "note": "This is one small glass. Its step scatters from glass to glass by 0.6 to 1.2 V, depending on the layer, so only the mean of many is a prediction. A state's shares are as the DFT code divides it among the atoms, and another division would give other shares.", "zero_of_the_shifts": "The blank only adds HfO₂ to HfO₂, which should shift nothing, yet its vacuum step lies 0.26 ± 0.05 V from that of the stack with no layer, for an unknown cause. So the zero of these shifts is unsure by about that much, and those from the blank were mostly more negative than the measured ones. This layer's mean shift is negative from the blank and positive from the stack with no layer, so the calculation doesn't show which way it moves a threshold.", "threshold_shift_of_all_cells_V": {"mean": -0.088, "standard_error": 0.072, "cells": 128, "mean_from_the_stack_with_no_layer": 0.177}, "r2SCAN": {"vacuum_step_hafnia_less_silica_eV": -0.502, "slab_gap_eV": 2.485, "highest_filled_state_shares": {"O": 0.96, "Si": 0.0, "Hf": 0.04, "B": 0.0, "Ti": 0.0}, "lowest_empty_state_shares": {"O": 0.19, "Si": 0.01, "Hf": 0.01, "B": 0.01, "Ti": 0.77}, "threshold_shift_V": -1.178, "largest_force_left_eV_per_angstrom": 0.158, "dopants": {"B": {"effective_coordination_number": 2.91, "oxygen_bond_angstrom": 1.368, "share_of_its_oxygens_on_Si": 0.24, "share_of_its_oxygens_on_Hf": 0.53}, "Ti": {"effective_coordination_number": 4.09, "oxygen_bond_angstrom": 1.853, "share_of_its_oxygens_on_Si": 0.22, "share_of_its_oxygens_on_Hf": 0.67}}, "Si_O_Si_bridges": 42, "oxygens_on_one_Si": 12, "O_O_bonds": 0}, "structure_from_the_learned_potentials": {"cell_angstrom": [10.5, 10.5, 29.0], "elements": "O O Si O O Si O Si Si O O O Si O O O O O O O O O O Si O O O O O Si Si O Si Si O O O O Si O O O O Si Si O Si Si Si O O Si Si O Si O O O Si O O O Si O Si O O Si O O O Si O O Hf O O O Hf O Hf O O O O O O Hf O O Hf O O O O O Hf O Hf O Hf O Hf O Hf Hf O Hf Hf Hf O Hf O O Hf O O Hf O Hf O Hf O O O O O O O O Hf Hf O Hf O O O O Hf O Hf O O O O O B O O B O B O O O O B B Ti O Ti O O O B", "tags": "101110010000011110111100011001100101111000100010100000101101001000011010121221211211122112111121122211222212222121212122112212211112111222211212111111111111111111111", "positions_angstrom": [[6.896, 6.198, 10.733], [4.267, 9.809, 8.881], [1.449, 0.933, 11.584], [8.154, 2.752, 19.199], [10.437, 1.141, 11.009], [1.011, 0.326, 6.834], [6.202, 9.382, 6.961], [0.781, 9.856, 16.369], [4.406, 6.244, 7.302], [1.91, 1.123, 5.732], [3.037, 5.492, 7.693], [6.726, 3.792, 5.273], [10.164, 8.204, 6.721], [0.902, 6.166, 10.217], [0.367, 8.631, 15.443], [1.771, 2.176, 12.569], [8.161, 2.116, 11.87], [7.624, 4.59, 7.691], [2.397, 8.774, 10.323], [0.982, 9.236, 17.853], [1.926, 4.464, 11.897], [2.492, 0.884, 10.327], [8.337, 10.475, 7.951], [10.288, 6.881, 9.262], [7.386, 8.302, 9.0], [1.784, 3.852, 9.388], [7.005, 8.634, 11.521], [5.408, 3.419, 7.555], [9.9, 5.67, 8.256], [2.874, 8.997, 11.872], [5.847, 9.301, 12.431], [10.489, 1.35, 7.539], [3.357, 1.663, 6.259], [0.981, 4.583, 10.576], [8.288, 2.269, 6.619], [10.067, 3.775, 10.824], [3.002, 7.692, 12.814], [9.036, 5.318, 15.74], [7.61, 7.604, 10.428], [9.252, 4.658, 5.769], [2.946, 2.609, 7.54], [0.332, 9.541, 6.108], [4.397, 9.612, 11.76], [2.288, 4.052, 7.868], [7.985, 3.82, 6.301], [8.599, 2.178, 9.255], [7.481, 1.45, 13.188], [4.647, 9.438, 7.34], [2.76, 10.074, 9.39], [0.233, 6.815, 6.086], [1.908, 10.267, 8.058], [6.268, 4.406, 8.544], [8.918, 1.454, 7.858], [4.84, 5.424, 5.937], [4.096, 7.389, 13.997], [10.433, 8.205, 8.335], [1.773, 10.077, 12.435], [6.375, 3.986, 10.101], [7.622, 9.087, 7.614], [9.196, 7.286, 10.419], [4.16, 0.255, 6.487], [5.475, 5.844, 8.511], [9.317, 2.314, 10.736], [4.175, 7.852, 7.093], [10.364, 5.351, 6.724], [8.543, 8.26, 6.562], [1.026, 4.237, 6.867], [9.234, 1.394, 15.558], [5.447, 8.255, 13.642], [4.233, 2.712, 5.343], [6.474, 0.214, 12.895], [5.255, 3.833, 5.958], [2.656, 4.429, 19.613], [6.698, 0.746, 23.667], [4.424, 0.868, 18.702], [6.701, 4.245, 23.677], [1.446, 0.744, 23.667], [2.319, 6.343, 17.961], [2.742, 9.486, 23.298], [4.254, 5.761, 14.232], [6.782, 4.015, 18.687], [9.468, 2.494, 21.908], [5.501, 2.536, 18.03], [7.178, 4.085, 16.645], [2.818, 0.662, 19.932], [9.139, 7.746, 23.719], [6.746, 5.992, 21.715], [6.081, 1.98, 16.175], [5.951, 8.209, 16.403], [6.742, 9.496, 21.71], [10.112, 7.102, 16.46], [10.275, 5.698, 17.965], [5.362, 4.461, 20.083], [0.386, 7.786, 20.084], [6.747, 2.502, 21.713], [3.53, 7.805, 15.474], [1.033, 5.916, 19.551], [1.494, 5.99, 21.715], [2.744, 2.49, 23.301], [6.698, 7.747, 23.668], [9.182, 1.246, 18.641], [4.625, 3.299, 15.447], [7.994, 9.492, 23.294], [4.214, 9.488, 21.908], [0.08, 0.744, 22.194], [7.995, 2.492, 23.298], [6.822, 6.17, 15.622], [7.995, 5.992, 23.3], [2.743, 5.987, 23.303], [0.08, 7.742, 22.194], [3.888, 7.74, 23.725], [4.043, 5.918, 19.327], [3.892, 4.238, 23.727], [0.248, 2.696, 17.961], [5.329, 7.74, 22.197], [3.039, 7.598, 19.979], [4.217, 5.99, 21.914], [0.194, 4.157, 16.487], [1.446, 7.739, 23.67], [0.083, 4.243, 22.198], [1.028, 5.935, 15.638], [1.967, 9.192, 19.637], [9.139, 0.74, 23.718], [9.466, 9.494, 21.902], [5.727, 7.245, 20.078], [3.887, 0.734, 23.721], [1.497, 2.5, 21.714], [2.168, 3.874, 16.003], [3.756, 3.334, 12.891], [4.678, 5.509, 17.513], [2.905, 2.006, 15.879], [5.334, 4.242, 22.201], [0.244, 4.144, 20.157], [3.107, 5.79, 16.245], [2.925, 2.023, 17.824], [4.219, 2.492, 21.914], [1.493, 9.491, 21.711], [9.142, 4.241, 23.721], [5.328, 0.74, 22.195], [10.145, 2.671, 15.258], [1.589, 2.584, 19.562], [1.45, 4.242, 23.676], [8.279, 7.841, 16.475], [9.467, 5.993, 21.911], [5.87, 0.172, 17.302], [9.94, 0.318, 16.603], [6.486, 4.953, 11.096], [1.831, 0.362, 15.698], [6.623, 2.529, 14.084], [6.957, 10.184, 20.366], [0.167, 0.956, 19.962], [7.038, 7.436, 16.16], [8.644, 0.825, 14.165], [7.539, 5.784, 19.38], [8.047, 10.312, 19.647], [8.042, 1.654, 16.629], [7.694, 5.168, 15.984], [6.727, 6.324, 20.28], [5.122, 4.052, 13.766], [3.685, 9.586, 17.949], [4.704, 9.48, 16.444], [4.487, 0.711, 15.447], [5.775, 0.361, 20.142], [6.166, 4.664, 12.38], [2.47, 3.346, 12.43]]}, "structure_after_r2SCAN": {"cell_angstrom": [10.5, 10.5, 29.0], "elements": "O O Si O O Si O Si Si O O O Si O O O O O O O O O O Si O O O O O Si Si O Si Si O O O O Si O O O O Si Si O Si Si Si O O Si Si O Si O O O Si O O O Si O Si O O Si O O O Si O O Hf O O O Hf O Hf O O O O O O Hf O O Hf O O O O O Hf O Hf O Hf O Hf O Hf Hf O Hf Hf Hf O Hf O O Hf O O Hf O Hf O Hf O O O O O O O O Hf Hf O Hf O O O O Hf O Hf O O O O O B O O B O B O O O O B B Ti O Ti O O O B", "tags": "101110010000011110111100011001100101111000100010100000101101001000011010121221211211122112111121122211222212222121212122112212211112111222211212111111111111111111111", "positions_angstrom": [[6.838, 6.323, 10.813], [4.267, 9.809, 8.881], [1.483, 1.049, 11.537], [8.425, 3.238, 19.185], [10.455, 1.187, 10.979], [1.011, 0.326, 6.834], [6.202, 9.382, 6.961], [1.073, 10.288, 16.311], [4.406, 6.244, 7.302], [1.91, 1.123, 5.732], [3.037, 5.492, 7.693], [6.726, 3.792, 5.273], [10.164, 8.204, 6.721], [0.954, 6.212, 10.178], [0.641, 9.102, 15.341], [1.746, 2.33, 12.462], [8.228, 2.326, 11.86], [7.624, 4.59, 7.691], [2.473, 8.872, 10.404], [1.256, 9.578, 17.768], [2.032, 4.602, 11.915], [2.511, 0.972, 10.267], [8.337, 10.475, 7.951], [10.288, 6.881, 9.262], [7.386, 8.302, 9.0], [1.867, 3.879, 9.411], [7.126, 8.832, 11.471], [5.408, 3.419, 7.555], [9.9, 5.67, 8.256], [3.007, 9.196, 11.923], [6.004, 9.531, 12.409], [10.489, 1.35, 7.539], [3.357, 1.663, 6.259], [1.073, 4.644, 10.586], [8.288, 2.269, 6.619], [10.157, 3.831, 10.784], [3.16, 7.936, 12.908], [9.344, 5.843, 15.726], [7.631, 7.676, 10.454], [9.252, 4.658, 5.769], [2.946, 2.609, 7.54], [0.332, 9.541, 6.108], [4.525, 9.839, 11.771], [2.288, 4.052, 7.868], [7.985, 3.82, 6.301], [8.599, 2.178, 9.255], [7.595, 1.713, 13.225], [4.647, 9.438, 7.34], [2.772, 10.122, 9.394], [0.233, 6.815, 6.086], [1.908, 10.267, 8.058], [6.268, 4.406, 8.544], [8.918, 1.454, 7.858], [4.84, 5.424, 5.937], [4.305, 7.682, 14.046], [10.433, 8.205, 8.335], [1.879, 10.259, 12.448], [6.428, 4.068, 10.103], [7.622, 9.087, 7.614], [9.198, 7.267, 10.42], [4.16, 0.255, 6.487], [5.475, 5.844, 8.511], [9.368, 2.391, 10.71], [4.175, 7.852, 7.093], [10.364, 5.351, 6.724], [8.543, 8.26, 6.562], [1.026, 4.237, 6.867], [9.52, 1.842, 15.535], [5.654, 8.456, 13.584], [4.233, 2.712, 5.343], [6.655, 0.422, 12.913], [5.255, 3.833, 5.958], [2.961, 4.898, 19.614], [7.036, 1.241, 23.676], [4.701, 1.354, 18.751], [7.039, 4.741, 23.686], [1.785, 1.239, 23.677], [2.629, 6.844, 18.035], [3.08, 9.982, 23.308], [4.445, 6.051, 14.262], [7.067, 4.535, 18.69], [9.806, 2.989, 21.917], [5.804, 3.021, 18.079], [7.51, 4.592, 16.643], [3.112, 1.145, 19.956], [9.478, 8.241, 23.729], [7.084, 6.488, 21.724], [6.396, 2.443, 16.254], [6.352, 8.855, 16.186], [7.081, 9.991, 21.719], [10.476, 7.617, 16.496], [10.599, 6.139, 17.963], [5.682, 4.961, 20.112], [0.718, 8.273, 20.078], [7.085, 2.997, 21.722], [3.835, 8.13, 15.53], [1.311, 6.375, 19.562], [1.833, 6.485, 21.724], [3.083, 2.985, 23.31], [7.037, 8.242, 23.678], [9.472, 1.75, 18.636], [4.928, 3.786, 15.601], [8.332, 9.988, 23.303], [4.553, 9.984, 21.917], [0.419, 1.239, 22.203], [8.333, 2.987, 23.307], [7.135, 6.714, 15.668], [8.333, 6.488, 23.31], [3.082, 6.483, 23.312], [0.418, 8.238, 22.204], [4.226, 8.235, 23.734], [4.346, 6.422, 19.412], [4.231, 4.733, 23.736], [0.521, 3.168, 17.945], [5.667, 8.235, 22.207], [3.4, 8.148, 20.025], [4.555, 6.485, 21.924], [0.453, 4.633, 16.474], [1.785, 8.235, 23.68], [0.422, 4.738, 22.207], [1.348, 6.394, 15.668], [2.267, 9.659, 19.624], [9.477, 1.235, 23.728], [9.804, 9.989, 21.911], [6.073, 7.745, 20.095], [4.225, 1.23, 23.73], [1.835, 2.995, 21.723], [2.443, 4.326, 16.142], [3.48, 3.47, 13.481], [5.021, 6.002, 17.604], [3.169, 2.473, 15.844], [5.672, 4.737, 22.211], [0.548, 4.609, 20.159], [3.409, 6.198, 16.366], [3.228, 2.456, 17.801], [4.558, 2.988, 21.923], [1.831, 9.986, 21.72], [9.481, 4.736, 23.73], [5.667, 1.235, 22.204], [10.439, 3.111, 15.206], [1.879, 3.061, 19.553], [1.788, 4.738, 23.685], [8.623, 8.323, 16.603], [9.805, 6.488, 21.92], [6.188, 0.668, 17.361], [10.252, 0.771, 16.557], [6.418, 5.06, 11.08], [2.16, 0.788, 15.694], [6.724, 2.808, 14.08], [7.278, 10.668, 20.376], [0.466, 1.459, 19.954], [7.399, 7.986, 16.157], [8.818, 1.227, 14.202], [7.874, 6.269, 19.401], [8.359, 10.789, 19.64], [8.367, 2.151, 16.638], [8.005, 5.699, 15.994], [7.071, 6.825, 20.299], [5.099, 4.308, 13.854], [3.988, 10.073, 17.97], [5.041, 10.022, 16.471], [4.796, 1.192, 15.484], [6.094, 0.842, 20.153], [5.933, 4.735, 12.295], [2.42, 3.492, 12.595]]}, "run_times": ["melt and quench of 2 cells with the learned potential PET-MAD, 64 runs (165 atoms): 2,406 to 5,073 s each on 4 vCPUs (AMD EPYC, Intel Xeon).", "r²SCAN relaxation, 128 runs (165 atoms): 118 to 1,093 s each on 16 vCPUs (AMD EPYC, Intel Xeon).", "HSE06 single point, 4 runs (165 atoms): 463 to 652 s each on 16 vCPUs (AMD EPYC, Intel Xeon)."]}